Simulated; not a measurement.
{"formula": "In2Sn2O7", "space_group": "Fd-3m", "property": "Seebeck coefficient against doping and temperature", "of": {"carriers": "electrons"}, "method": {"name": "Boltzmann equation at a constant relaxation time, on HSE06's bands with spin–orbit coupling, as our own script fitted them to its levels and r²SCAN's", "program": "The DFT code and BoltzTraP2 26.3.1", "known_error": "In our only tests with gaps over 1 eV in r²SCAN, on three oxides and TiCoSb, whose gaps reach 2.2 eV, it fell short of all 14 measured coefficients, typically by a third."}, "notes": ["BoltzTraP2 interpolated the bands from 48 k-points that symmetry leaves distinct, and misses further points near the edges by about 2 meV.", "Each mass is that of one parabolic band with as many electrons and the same conductivity or Seebeck coefficient.", "While one sign of carrier conducts, the coefficient depends on how the relaxation time changes with energy, and not on its length. The second set of values has scattering in proportion to the density of states, which in doped crystals missed measurements by more, nearly always falling short, and sometimes had the wrong sign.", "The highest power factor is sought among the dopings of 10¹⁷ to 10²¹ per cm³ that give the coefficient the carriers' own sign, and leave the Fermi level within 0.5 eV of the gap.", "Doping only moves the Fermi level in the static crystal's bands, which is crude at 10²¹ per cm³. Phonon drag and polarons are left out, and whether the crystal can be so doped or so heated isn't calculated.", "The remaining notes are on the crystal's structure and ground state.", "The gap of an oxide of Zn, Cd, In or tetravalent Sn in r²SCAN is often half the real one."], "caution": "Some of these results are doubtful; see the notes after them.", "values": {"net_doping_per_cm3": [1e+18, 1e+19, 1e+20, 1e+21], "seebeck_coefficient_microvolt_per_K": {"300 K": [-291, -119, -31, null], "600 K": [-381, -193, -60, null], "900 K": [-435, -243, -88, null]}, "seebeck_coefficient_with_scattering_by_density_of_states_microvolt_per_K": {"300 K": [-242, -84, -15, null], "600 K": [-331, -148, -32, null], "900 K": [-383, -193, -51, null]}, "conductivity_over_relaxation_time_1e18_per_ohm_m_s": {"300 K": [0.13, 1.3, 11, null], "600 K": [0.13, 1.3, 11, null], "900 K": [0.12, 1.2, 11, null]}, "fermi_level_above_the_conduction_band_bottom_eV": {"300 K": [-0.02, 0.07, 0.35, null], "600 K": [-0.1, 0.04, 0.34, null], "900 K": [-0.2, 0.0, 0.33, null]}, "conductivity_mass_in_electron_masses": {"300 K": [0.21, 0.22, 0.25, null], "600 K": [0.22, 0.22, 0.25, null], "900 K": [0.23, 0.23, 0.26, null]}, "seebeck_mass_in_electron_masses": {"300 K": [0.2, 0.21, 0.22, null], "600 K": [0.21, 0.21, 0.22, null], "900 K": [0.21, 0.21, 0.22, null]}, "highest_power_factor_over_relaxation_time_1e10_W_per_m_K2_s": {"300 K": 1.9, "600 K": 5.2, "900 K": 9.3}, "doping_at_that_power_factor_per_cm3": {"300 K": 8e+18, "600 K": 2e+19, "900 K": 4e+19}, "seebeck_coefficient_at_that_power_factor_microvolt_per_K": {"300 K": -131, "600 K": -134, "900 K": -133}, "gap_of_these_bands_eV": 1.96}, "structure": {"origin_choice": 2, "cell": {"a": 10.235}, "sites": [["In", "16c", 0, 0, 0], ["Sn", "16d", 0.5, 0.5, 0.5], ["O", "8a", 0.125, 0.125, 0.125], ["O", "48f", 0.4087, 0.125, 0.125]], "relaxed_in": "r²SCAN", "starting_structure": "a calculated one from the Alexandria database"}, "ground_state": {"method": "r²SCAN", "program": "dft", "energy_above_hull_meV_per_atom": 100, "magnetic_order": "none"}, "notes_on_the_results": {"notes": ["The bands are r²SCAN's, corrected by a fit to HSE06's own levels at 33 k-points. Near the edges the fit misses a point that is left out of it by about 2 meV, on average.", "The bands have a gap of 1.96 eV, against a gap of 1.07 eV in r²SCAN with spin–orbit coupling.", "Within 0.3 eV of their bottom, the conduction bands have minima at Γ (one valley).", "A null Seebeck coefficient at one doping is where the Fermi level would lie over 0.5 eV beyond the gap, which wasn't calculated."]}, "run_times": {"this_property": ["r²SCAN+SOC single point with band energies, 5 runs (22 atoms, 4×4×4 k-mesh): from 10 s (bands at 2 k-points) to 25 s (bands at 22 k-points) on 16 vCPUs (Intel Xeon), summing to 86 s.", "Gaussian-process model of a hybrid's correction to the bands, 3 runs: 1 s each on 4 vCPUs (AMD EPYC), summing to 3 s.", "HSE06+SOC single point with band energies, 4 runs (22 atoms, 16 k-points, light settings): from 91 s (bands at 6 k-points) to 1.7 min (bands at 9 k-points) on 32 vCPUs (Intel Xeon), summing to 6.5 min.", "BoltzTraP2, band interpolation and Boltzmann transport (22 atoms, 11 bands, 48 irreducible k-points): 4 s on 4 vCPUs (AMD EPYC).", "BoltzTraP2, band interpolation and search for valleys (22 atoms, 11 bands, 48 irreducible k-points): 4 s on 4 vCPUs (AMD EPYC).", "Together these used 3.9 vCPU-hours."]}}